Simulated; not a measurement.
{"series": "Permittivity and gap: perovskite SrTiO₃ with n times 1 Mg for Ti and 1 O vacancy, in the lowest arrangement found, stress-free", "what_changes": "the share", "about": "These values are gathered from the members' own records, and the series may have further members that aren't given here. A pair of members is compared in the methods that have both. The methods disagree on it if two put it in opposite orders, each by more than any stated margin, and it's otherwise too close to tell if one is within that margin. Signs are counted likewise. A percentage is null where the mean size is within the margin. Agreement between methods doesn't show that they're right.", "quantities": [{"quantity": "1000 over the mean static permittivity", "methods_and_checks": [{"for": ["n = 0"], "about": "DFT in VASP at 0 K, in small ordered cells, from structures that the learned potential PET-MAD proposed. Each functional has its own relaxations. A ferroelectric cell's permittivity is that of one frozen domain. So a dopant or strain that makes it more polar can lower it here, and yet raise it at room temperature, by bringing the Curie point nearer. No such permittivity has a check against measurements. Of the checks against measurements that bear on such cells, r²SCAN+rVV10 passed 2 and missed 2, as the members' records say. Undoped SrTiO₃ is slightly ferroelectric here in r²SCAN+rVV10 and PBEsol, but not in the LDA, so a change that undoes this can raise its permittivity. The real crystal isn't polar even when cold, because of its ions' quantum motion, which is left out here."}, {"for": ["n = 1 in 8 formula units, Sr₈Ti₇MgO₂₃", "n = 1 in 4 formula units, Sr₄Ti₃MgO₁₁"], "about": "DFT in VASP at 0 K, in small ordered cells, from structures that the learned potential PET-MAD proposed. Each functional has its own relaxations. A ferroelectric cell's permittivity is that of one frozen domain. So a dopant or strain that makes it more polar can lower it here, and yet raise it at room temperature, by bringing the Curie point nearer. No such permittivity has a check against measurements. Of the checks against measurements that bear on such cells, r²SCAN+rVV10 passed 2 and missed 3, as the members' records say. It missed the check of changes with doping and alloying. A doped cell is one arrangement in one shape of cell, either of which can decide the sign of a change. Undoped SrTiO₃ is slightly ferroelectric here in r²SCAN+rVV10 and PBEsol, but not in the LDA, so a change that undoes this can raise its permittivity. The real crystal isn't polar even when cold, because of its ions' quantum motion, which is left out here."}], "members": [{"member": "n = 0", "note": "By formal charges, its ions' shifts give a polarisation in µC/cm² of 8.6 in r²SCAN+rVV10, 13.5 in PBEsol and 0 in the LDA. Its own record lists a doubt.", "r²SCAN+rVV10": 1.5, "LDA": 1.5}, {"member": "n = 1 in 8 formula units, Sr₈Ti₇MgO₂₃", "note": "By formal charges, its ions' shifts give a polarisation in µC/cm² of 3.4 in r²SCAN+rVV10, 4.3 in PBEsol and 4.1 in the LDA. In r²SCAN+rVV10 a direction is too flat to resolve, so the value may be as low as 0. Its own record lists a doubt.", "r²SCAN+rVV10": 3.1, "LDA": 6.8}, {"member": "n = 1 in 4 formula units, Sr₄Ti₃MgO₁₁", "note": "By formal charges, its ions' shifts give a polarisation in µC/cm² of 11.7 in r²SCAN+rVV10, 8.7 in PBEsol and 9.5 in the LDA. Its own record lists a doubt.", "r²SCAN+rVV10": 6.8, "LDA": 10.7}], "agreement": {"margin": 0.3, "all methods": {"on_each_member's_sign": {"agree": 3, "disagree": 0}, "on_each_pair's_order": {"agree": 2, "disagree": 1}}, "LDA against r²SCAN+rVV10": {"on_each_member's_sign": {"agree": 3, "disagree": 0}, "on_each_pair's_order": {"agree": 3, "disagree": 0}, "mean_difference": 2.53, "mean_absolute_difference_as_percent_of_the_mean_size": 66.7, "mean_absolute_difference_in_changes_between_members_as_percent_of_their_mean_size": 73.6}}}, {"quantity": "the permittivity between fields of ±1 MV/cm along the most polarisable axis", "methods_and_checks": [{"for": ["n = 0"], "about": "DFT in VASP at 0 K, in small ordered cells, from structures that the learned potential PET-MAD proposed. Each functional has its own relaxations. Of the checks against measurements that bear on such cells, r²SCAN+rVV10 passed none and missed 1, as the members' records say."}, {"for": ["n = 1 in 8 formula units, Sr₈Ti₇MgO₂₃", "n = 1 in 4 formula units, Sr₄Ti₃MgO₁₁"], "about": "DFT in VASP at 0 K, in small ordered cells, from structures that the learned potential PET-MAD proposed. Each functional has its own relaxations. Of the checks against measurements that bear on such cells, r²SCAN+rVV10 passed none and missed 1, as the members' records say. A doped cell is one arrangement in one shape of cell, either of which can decide the sign of a change."}], "members": [{"member": "n = 0", "note": "The field switches it in r²SCAN+rVV10 and PBEsol. Its own record lists a doubt.", "r²SCAN+rVV10": 239.0, "LDA": 195.0}, {"member": "n = 1 in 8 formula units, Sr₈Ti₇MgO₂₃", "note": "Its own record lists a doubt.", "r²SCAN+rVV10": 155.0, "LDA": 113.0}, {"member": "n = 1 in 4 formula units, Sr₄Ti₃MgO₁₁", "note": "The field switches it in PBEsol. Its own record lists a doubt.", "r²SCAN+rVV10": 121.0, "LDA": 121.0}], "agreement": {"margin": 5.8, "all methods": {"on_each_member's_sign": {"agree": 3, "disagree": 0}, "on_each_pair's_order": {"agree": 2, "disagree": 1}}, "LDA against r²SCAN+rVV10": {"on_each_member's_sign": {"agree": 3, "disagree": 0}, "on_each_pair's_order": {"agree": 2, "disagree": 1}, "mean_difference": -28.7, "mean_absolute_difference_as_percent_of_the_mean_size": 16.7, "mean_absolute_difference_in_changes_between_members_as_percent_of_their_mean_size": 37.3}}}, {"quantity": "the gap, in eV", "methods_and_checks": [{"for": ["n = 0"], "about": "DFT in VASP at 0 K, in small ordered cells, from structures that the learned potential PET-MAD proposed. Each functional has its own relaxations, but for the hybrids and any G₀W₀, which are on the r²SCAN+rVV10 structures. Of the checks against measurements that bear on such cells, HSE06 passed 1 and missed none, as the members' records say."}, {"for": ["n = 1 in 8 formula units, Sr₈Ti₇MgO₂₃", "n = 1 in 4 formula units, Sr₄Ti₃MgO₁₁"], "about": "DFT in VASP at 0 K, in small ordered cells, from structures that the learned potential PET-MAD proposed. Each functional has its own relaxations, but for the hybrids and any G₀W₀, which are on the r²SCAN+rVV10 structures. Of the checks against measurements that bear on such cells, HSE06 passed 1 and missed none, as the members' records say. A doped cell is one arrangement in one shape of cell, either of which can decide the sign of a change."}], "members": [{"member": "n = 0", "note": "Its own record lists a doubt.", "r²SCAN+rVV10": 2.38, "LDA": 1.98, "HSE06": 3.49, "dielectric-dependent hybrid": 3.42}, {"member": "n = 1 in 8 formula units, Sr₈Ti₇MgO₂₃", "note": "Its own record lists a doubt.", "r²SCAN+rVV10": 2.13, "LDA": 1.78, "HSE06": 3.25, "dielectric-dependent hybrid": 3.33}, {"member": "n = 1 in 4 formula units, Sr₄Ti₃MgO₁₁", "note": "Its own record lists a doubt.", "r²SCAN+rVV10": 2.1, "LDA": 1.73, "HSE06": 3.24, "dielectric-dependent hybrid": 3.5}], "agreement": {"margin": 0.02, "all methods": {"on_each_member's_sign": {"agree": 3, "disagree": 0}, "on_each_pair's_order": {"agree": 1, "disagree": 2}}, "LDA against r²SCAN+rVV10": {"on_each_member's_sign": {"agree": 3, "disagree": 0}, "on_each_pair's_order": {"agree": 3, "disagree": 0}, "mean_difference": -0.373, "mean_absolute_difference_as_percent_of_the_mean_size": 16.9, "mean_absolute_difference_in_changes_between_members_as_percent_of_their_mean_size": 17.9}, "HSE06 against r²SCAN+rVV10": {"on_each_member's_sign": {"agree": 3, "disagree": 0}, "on_each_pair's_order": {"agree": 2, "disagree": 0, "too_close_to_tell": 1}, "mean_difference": 1.12, "mean_absolute_difference_as_percent_of_the_mean_size": 51.0, "mean_absolute_difference_in_changes_between_members_as_percent_of_their_mean_size": 10.7}, "dielectric-dependent hybrid against r²SCAN+rVV10": {"on_each_member's_sign": {"agree": 3, "disagree": 0}, "on_each_pair's_order": {"agree": 1, "disagree": 2}, "mean_difference": 1.21, "mean_absolute_difference_as_percent_of_the_mean_size": 55.1, "mean_absolute_difference_in_changes_between_members_as_percent_of_their_mean_size": 128.6}}}]}